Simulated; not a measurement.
{"formula": "ZrTaNb4", "space_group": "C2/m", "property": "optical response and colour of a metal", "method": {"name": "r²SCAN", "program": "dft", "known_error": "In our tests on 21 metals, its reflectance near 633 nm missed the measured one by 4 percentage points in the median, but by 19 to 28 in copper, TiN and AuAl₂, and in an earlier test by 38 in VN."}, "notes": ["The spectrum is that of independent particles, without local fields or spin–orbit coupling. The free electrons' damping isn't calculated, but taken as 0.1 eV. The transitions between bands are smeared by 0.1 eV, and their lifetimes, which would smooth peaks and dips, are left out.", "A reflectance is a flat surface's at normal incidence, and the colour is that of its mirror reflection in daylight. They and ε are means over polarisations. The film is free-standing and has that mean ε, and the sunlight is AM1.5G. The sphere is far smaller than the wavelength, and a value for a range is a mean over photon energy.", "The lowest plasmon is taken as the first energy at which ε₁ rises through zero with an ε₂ under 2, or under 5 if that zero is sharp. The strongest peak of energy loss can lie far higher. Over 8 eV ε₁ often grazes zero, so the plasmon can be many eV wide, and another zero could have counted. Its energy hasn't been tested against measurement."], "values": {"unscreened_plasma_energy_of_free_electrons_eV": 6.25, "least_unscreened_plasma_energy_over_polarisations_eV": 5.25, "polarisation_of_plasmon_and_onset": "in the direction in which the crystal conducts best", "lowest_plasmon_eV": 10.04, "interband_onset_eV": null, "reflectance_percent": {"450 nm": 52, "550 nm": 52, "633 nm": 57, "650 nm": 59}, "permittivity_at_633_nm": {"ε1": -5.0, "ε2": 15}, "interband_ε2": {"0.5 eV": 105, "0.75 eV": 55, "1 eV": 34, "1.25 eV": 21, "1.5 eV": 18, "2 eV": 14, "3 eV": 17, "5 eV": 18}, "plasmonic_quality_−ε1/ε2_at_633_nm": 0.34, "colour_CIELAB": {"L*": 77, "a*": 3, "b*": 0, "C*": 3}, "sunlight_absorbed_by_an_opaque_piece_percent": 31, "daylight_through_a_10_nm_film_percent": 27, "width_of_hyperbolic_range_eV": 0.0, "absorption_of_a_small_sphere_in_water_um2_per_um3": {"400 to 700 nm": 15, "700 to 1350 nm": 3.8}, "mean_interband_ε2_from_800_to_2500_nm": 40}, "structure": {"cell": {"a": 10.607, "b": 3.332, "c": 6.738, "beta": 109.04}, "sites": [["Zr", "2a", 0, 0, 0], ["Ta", "2c", 0, 0, 0.5], ["Nb", "4i", 0.3261, 0, 0.6541], ["Nb", "4i", 0.3267, 0, 0.1711]], "relaxed_in": "r²SCAN", "starting_structure": "a calculated one from the Alexandria database"}, "ground_state": {"method": "r²SCAN", "program": "dft", "energy_above_hull_meV_per_atom": 54, "magnetic_order": "none"}, "notes_on_the_results": {"notes": ["The free electrons' plasma energy is 6.25 eV (7.0 along b, 6.4 along c and 5.2 perpendicular to the bc plane). The plasmon is given for light polarised in the direction in which the crystal conducts best. That polarisation's ε₁ first rises through zero at 2.37 eV, but with an ε₂ of 17 that is too damped to count as a plasmon. The lowest zero that is sharp, or has little loss, is the plasmon at 10.04 eV.", "Up to 8 eV, the mean ε₂ of the transitions between bands has local peaks of 18 at 2.8 eV and 20 at 4.7 eV. For light polarised in the direction in which the crystal conducts best, the ε₂ of the transitions between bands is already over 1 at 0.3 eV, the lowest energy that is looked at, so no onset is given. A clear window, in which it stays under 1 just above the plasmon, is looked for only where the plasmon lies under 5 eV.", "At 633 nm, depending on the polarisation, the reflectance runs from 54 to 60%, a contrast of 6 points.", "The absorption of a small sphere of it in water has no strong, clear peak between 0.5 and 5 eV. The sphere's plasmon needs ε₁ near −3.5 and a small ε₂.", "From 2.34 eV to 2.82 eV, ε₁ is negative for one polarisation and positive for another, and that is the widest of several such stretches. But to count as hyperbolic it has to be larger in size than ε₂ in both, and no such range is 0.05 eV wide. Within that stretch it comes nearest at 2.38 eV, where ε is −0.54 + 16i at 10° from a and 0.52 + 17i at 11° from c.", "The remaining notes are on the crystal's structure and ground state.", "The crystal's relaxation began in space group P-1 with 6 atoms in the primitive cell, and ended within 0.03 Å of the higher symmetry of space group C2/m."]}, "run_times": {"this_property": ["r²SCAN single point with independent-particle optics (6 atoms, 546 k-points, 273-point k-mesh for the optics, 106 bands, k·p interpolation between the k-points): 45 s on 16 vCPUs (AMD EPYC)."]}}